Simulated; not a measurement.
{"formula": "La2GaAl", "space_group": "Amm2", "property": "magnetic moments under pressure", "method": {"name": "r²SCAN, from cells of slightly less and more volume with the shape and atoms relaxed, at 0 K", "program": "dft", "known_error": "In our tests of r²SCAN on three strongly magnetic metals, the net moment's fall with pressure was within 12% of the measured one in two of them, but three times too small in YFe₂, and in 29 crystals whose d ln m/d ln V was 1 or more, another meta-GGA found no magnetic order in half, and typically differed by a factor of two in the rest."}, "caution": "Some of these results are doubtful; see the notes after them.", "values": {"log_moment_slope_with_log_volume": null, "hydrostatic_bulk_modulus_GPa": 45.9}, "structure": {"cell": {"a": 4.286, "b": 4.64, "c": 11.602}, "sites": [["La", "2a", 0, 0, 0], ["La", "2b", 0.5, 0, 0.2822], ["Ga", "2a", 0, 0, 0.7098], ["Al", "2b", 0.5, 0, 0.5796]], "relaxed_in": "r²SCAN", "starting_structure": "a calculated one from the Alexandria database"}, "ground_state": {"method": "r²SCAN", "program": "dft", "energy_above_hull_meV_per_atom": 21, "magnetic_order": "ferromagnetic", "kind_of_order_is_decided_in_this_method": false}, "notes_on_the_results": {"notes": ["With 2% less and more volume (steps of 0.02 in ln V), and the shape and atoms relaxed, in the same magnetic order, the pressure changes by +0.94 and −0.89 GPa, which is a bulk modulus of 45.9 GPa. Each 1% of volume changes a by 0.30%, b by 0.37% and c by 0.32%.", "The integral of the spin density's size, which is 0.11 μB per atom, changes by −0.64% when squeezed and by −0.08% when stretched. Those make no single slope, as where the spin state changes. The squeezed side alone gives a d ln m/d ln V of 0.32 and the stretched side −0.04, and neither counts as a result.", "The remaining notes are on the crystal's structure and ground state.", "The magnetic order is undecided, since the lowest states are too close to rank with confidence. DFT often gives a metal weak moments that the real one lacks, so this one's may not be real."]}, "run_times": {"this_property": ["r²SCAN relaxation in a fixed cell, 8 runs (4 atoms, 1,760 k-points, spin-polarised): from 46 s (1 step) to 86 s (2 steps) on 16 vCPUs, summing to 8.6 min."]}}